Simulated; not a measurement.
{"formula": "LaOF", "space_group": "P4/nmm", "property": "refractive index and optical absorption", "method": {"name": "r²SCAN by independent particles, moved to HSE06's gap, without excitons, local fields, phonons or spin–orbit coupling", "program": "dft", "known_error": "In our tests on 54 crystals with direct gaps over 1.2 eV, it missed the refractive index measured below the gap by 3% on average, while Abbe numbers were about a quarter too high, and absorption near the edge was often only half the measured."}, "notes": ["r²SCAN misplaces the f levels of La, so the transitions from or to them are unreliable.", "The onsets share the error of HSE06's gap. In our tests on 19 crystals other than halides to which it gave over 6 eV, HSE06 missed the measured gap, mostly an edge of absorption, by 0.65 eV on average, and was usually too narrow.", "Coordinates of k are in the reciprocal axes of the conventional cell.", "The remaining notes are on the crystal's structure and ground state.", "The gap in r²SCAN is typically 20 to 30% too narrow, by our tests."], "structure": {"origin_choice": 2, "cell": {"a": 4.077, "c": 5.826}, "sites": [["La", "2c", 0.25, 0.25, 0.2156], ["O", "2a", 0.75, 0.25, 0], ["F", "2b", 0.75, 0.25, 0.5]], "relaxed_in": "r²SCAN", "starting_structure": "a calculated one from the Open Quantum Materials Database"}, "values": {"refractive_index_at_long_wavelengths": 1.8, "electronic_permittivity": 3.24, "refractive_index_at_589_nm": 1.82, "refractive_index_at_589_nm_by_polarisation": {"across c": 1.84, "along c": 1.79}, "birefringence_at_long_wavelengths": 0.043, "birefringence_at_589_nm": 0.046, "abbe_number": 52, "onset_of_direct_absorption_at_1_per_μm_eV": 6.64, "onset_above_band_gap_eV": 0.27, "onset_of_direct_absorption_at_10_per_μm_eV": 6.78, "direct_absorption_at_589_nm_per_μm": 0, "efficiency_of_an_ideal_solar_cell_0.5_μm_thick_by_direct_absorption_percent": 0.0}, "ground_state": {"method": "r²SCAN", "program": "dft", "energy_above_hull_meV_per_atom": 0, "magnetic_order": "none"}, "notes_on_the_results": {"notes": ["Every transition is moved up by 1.32 eV, which makes the least direct gap 6.46 eV, as in HSE06. The band gap in HSE06 is 6.36 eV, and without phonons nothing is absorbed between the two.", "The transition across r²SCAN's least direct gap, at a point near k = (0.35, 0.35, 0.5), is forbidden or nearly so: its Kane energy 2|p|²/m is under 0.01 eV. No transition at that point up to 3.0 eV higher has a mean Kane energy of 1 eV.", "The polarisations' onsets lie close together: their spread, from where one reaches 1 per μm to where all do, is 0.07 eV.", "Up to 13 eV, the mean ε₂, smoothed by 0.1 eV, has peaks of 3.6 at 8.0 eV, 4.8 at 10.0 eV, 5.4 at 11.3 eV and 6.2 at 12.1 eV.", "The remaining notes are on the crystal's structure and ground state.", "The crystal's relaxation began in space group P2_1/m with 6 atoms in the primitive cell, and ended within 0.03 Å of the higher symmetry of space group P4/nmm."]}, "run_times": {"this_property": ["HSE06 single point with band energies (6 atoms, 64 k-points, bands at 4 k-points): 8 s on 16 vCPUs (Intel Xeon).", "r²SCAN single point with independent-particle optics (6 atoms, 200 k-points, 100-point k-mesh for the optics, 69 bands, k·p interpolation between the k-points): 41 s on 4 vCPUs (Intel Xeon).", "r²SCAN single point with independent-particle optics (6 atoms, 200 k-points, 1 k-point for the optics, 37 empty bands): 15 s on 4 vCPUs (Intel Xeon).", "Together these used 5.9 vCPU-minutes."]}}